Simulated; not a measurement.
{"formula": "Ca3InP3", "space_group": "Pnma", "property": "point defect", "of": {"defect": "In on P's site", "site": ["P", "4c", 0.0511, 0.25, 0.367]}, "method": {"name": "HSE06 supercell at one k-point, with the atoms held where r²SCAN left them after a search in PBEsol, and corrected for its size", "program": "VASP 6.6.1, with our DFT code for the band gap and the permittivities, and pydefect 0.10.1 for the correction"}, "notes": ["Each charge's spin was chosen at a k-point that splits degenerate levels, and in PBEsol unless another came close there, so a higher one may be the true one. Only the nearest neighbours are listed, so longer bonds may be left out.", "The remaining notes are on the crystal's structure and ground state.", "The gap in r²SCAN is typically 20 to 30% too narrow, by our tests."], "caution": "Some of these results are doubtful; see the notes after them.", "values": {"host_band_gap_eV": 1.68, "stable_charges": [3, 1, 0, -1, -2], "further_charges_may_be_stable": true, "transition_levels": [{"charges": "+3/+1", "above_valence_band_eV": 0.02, "below_conduction_band_eV": 1.66}, {"charges": "+1/0", "above_valence_band_eV": 0.36, "below_conduction_band_eV": 1.32}, {"charges": "0/-1", "above_valence_band_eV": 0.64, "below_conduction_band_eV": 1.03}, {"charges": "-1/-2", "above_valence_band_eV": 1.46, "below_conduction_band_eV": 0.21}]}, "structure": {"cell": {"a": 12.064, "b": 4.145, "c": 13.512}, "sites": [["Ca", "4c", 0.0665, 0.25, 0.1016], ["Ca", "4c", 0.2698, 0.25, 0.2896], ["Ca", "4c", 0.3471, 0.25, 0.0053], ["In", "4c", 0.0508, 0.25, 0.7], ["P", "4c", 0.0511, 0.25, 0.367], ["P", "4c", 0.1028, 0.25, 0.8865], ["P", "4c", 0.2526, 0.25, 0.6287]], "relaxed_in": "r²SCAN", "starting_structure": "a calculated one from the Materials Project"}, "ground_state": {"method": "r²SCAN", "program": "our DFT code", "energy_above_hull_meV_per_atom": 0, "magnetic_order": "none"}, "notes_on_the_results": {"notes": ["Charges from +4 to −2 were calculated, in a supercell of 84 atoms whose images lie 12.1 Å apart. There, at one mean-value k-point, away from Γ, VASP relaxed 29 defect structures with PBEsol, and then, with r²SCAN, the best at each charge that the defect held. A relaxation stops, often at its first step in the second functional, once it is predicted to gain under 4 meV more in the first or 8 meV in the second, and that gain is counted. One that runs out of steps may have up to 50 meV left. The size correction (after Kumagai and Oba) uses a static permittivity of 16 to 22 by axis. Of three sites it is on the one that is lowest at a charge of −2, by 0.23 and 1.05 eV in PBEsol. Its other charges were started only there, and on another site its levels may differ.", "VASP then ran HSE06 on eight of the defect's structures and on the perfect cell, with the atoms held. Those are the states that were stable in r²SCAN or might become so, and the hybrid hasn't tested any other charge. The valence-band top is the perfect cell's highest level, moved by r²SCAN's step from its k-point to the true top, and the gap of 1.7 eV is HSE06's by our DFT code.", "As the Fermi level rises through the gap, the defect's charge goes from +3 to +1, then 0, then −1, then −2. (+3/+1) lies 0.02 eV above the valence-band top and 1.66 eV below the conduction-band bottom. It takes more than one electron at once, but there the charge +2 lies 0.07 eV higher, so near that a negative U isn't shown. (+1/0) lies 0.36 eV above the valence-band top and 1.32 eV below the conduction-band bottom. (0/−1) lies 0.64 eV above the valence-band top and 1.03 eV below the conduction-band bottom. (−1/−2) lies 1.46 eV above the valence-band top and 0.21 eV below the conduction-band bottom.", "Counting from the valence-band top, the study from r²SCAN's energies, in the same gap, has (+2/+1) at 0.06 eV; (+1/0) at 0.35 eV; (0/−1) at 0.66 eV; (−1/−2) at 1.46 eV.", "At a charge of −2, it has 2 In at 2.68 Å and 5 Ca at 2.92 to 3.54 Å, where P had 2 In at 2.57 Å and 5 Ca at 2.84 to 3.59 Å. At a charge of −1, with one unpaired electron and 52% of the atoms' spin on one In, it has 2 In at 2.69 Å and 5 Ca at 2.95 to 3.57 Å, where P had 2 In at 2.57 Å and 5 Ca at 2.84 to 3.59 Å. At a charge of 0, with two unpaired electrons and 46% of the atoms' spin on one In, it has 2 In at 2.72 Å and 4 Ca at 3.01 to 3.21 Å, where P had 2 In at 2.57 Å and 4 Ca at 2.84 to 3.05 Å. At a charge of +1, with one unpaired electron and 39% of the atoms' spin on one In, it has 2 In at 2.75 Å and 4 Ca at 3.03 to 3.31 Å, where P had 2 In at 2.57 Å and 4 Ca at 2.84 to 3.05 Å. At a charge of +3, with one unpaired electron and 42% of the atoms' spin on three In, it has 3 P at 2.91 to 3.28 Å, 4 Ca at 3.00 to 3.37 Å and 3 In at 3.09 to 3.33 Å, where P had 2 In at 2.57 Å and 4 Ca at 2.84 to 3.05 Å, and lies 1.2 Å off the site.", "That near the valence-band top, and at so high a charge, (+3/+1) may not lie in the gap at all, given the error of the correction for the cell's size. That near the conduction-band bottom, and at so high a charge, (−1/−2) may not lie in the gap at all, given the error of the correction for the cell's size.", "In r²SCAN another spin lay about as low at a charge of +2, +1 and 0. The hybrid wasn't run with that spin, so such a charge may be more stable than it seems here."], "on_the_method": {"known_error": "This sort of defect wasn't checked systematically, but donors' levels deeper than 0.1 eV were 0.3 eV from measured ones on average, and anion vacancies' 0.5 eV."}}, "run_times": {"this_property": ["Our DFT code, r²SCAN single point (28 atoms, 20 k-points): 23 s on 4 vCPUs (Intel Xeon 6975P-C).", "Our DFT code, HSE06 single point with band energies (28 atoms, 12 k-points, bands at 1 k-point): 2.0 min on 32 vCPUs (Intel Xeon).", "Our DFT code, r²SCAN single point with band energies (28 atoms, 32 k-points, bands at 4 k-points): 13 s on 16 vCPUs (Intel Xeon).", "Our DFT code, r²SCAN DFPT Γ-point phonons, permittivity and Born charges with their ground state (28 atoms, 40 k-points, 176-point k-mesh for the density and further k-points of its own for the field's response): 7.5 min on 16 vCPUs (AMD EPYC).", "pydefect, finite-size charge corrections, 45 runs: 2 to 5 s each on 4 vCPUs (AMD EPYC), summing to 1.9 min.", "Its runs, timed or not, include those on the perfect crystal, and the semilocal search for the defect's structures."]}}